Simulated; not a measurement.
{"formula": "Y6IrO12", "space_group": "R-3", "property": "infrared spectrum", "method": {"name": "PBEsol+U (U = 2.5 eV on Ir), from the harmonic vibrations at Γ and the Born charges", "program": "dft", "known_error": "In our tests of r²SCAN on 200 measured infrared and Raman lines of 41 crystals, half of the frequencies were within 1.6% and nine in ten within 7%, soft ones worst, but no intensity was compared with a measurement; none of those tests was in PBEsol+U."}, "notes": ["By symmetry, the optical modes are 9Ag + 9Eg, seen in Raman spectra alone; and 9Au + 9Eu, seen in infrared spectra alone.", "The magnetic order has less symmetry than the atoms, and the modes are averaged over its domains, so any splitting that it causes is left out.", "The lines are at their harmonic, transverse frequencies. Stability away from Γ wasn't calculated. Only some are described one by one, mostly the strongest. Intensities are areas, averaged over directions and for a mole of the formula as it's written. A relative one has the largest as 100, and is null where symmetry forbids the line. Brackets give the direction of the field that is absorbed. Only the main shares of the kinetic energy are given. A line with no motion named may still stretch bonds.", "The values leave out spin–orbit coupling.", "The remaining notes are on the crystal's structure and ground state.", "With spin–orbit coupling a gap in r²SCAN is usually too narrow, so it needn't be nearer the real one than the gap without.", "The magnetic orders were compared without spin–orbit coupling, which is strong on Ir, and can change which is lowest.", "r²SCAN can choose the wrong magnetic order, or give one to a crystal that really has none."], "caution": "Some of these results are doubtful; see the notes after them.", "values": {"infrared_active_lines": 18, "strongest_line_cm-1": 422, "its_intensity_km_per_mol": 3621, "total_intensity_km_per_mol": 20420, "highest_polar_longitudinal_frequency_cm-1": 655, "lines": [{"frequency_cm-1": 112, "symmetry": "Eg", "relative_intensity": null, "raman_active": true, "kinetic_energy": "Y 89%"}, {"frequency_cm-1": 165, "symmetry": "Eu (⊥ c)", "relative_intensity": 26, "raman_active": false, "kinetic_energy": "Y 75%, O 16%"}, {"frequency_cm-1": 287, "symmetry": "Au (∥ c)", "relative_intensity": 40, "raman_active": false, "kinetic_energy": "O 89%"}, {"frequency_cm-1": 344, "symmetry": "Eu (⊥ c)", "relative_intensity": 96, "raman_active": false, "kinetic_energy": "O 89%"}, {"frequency_cm-1": 346, "symmetry": "Au (∥ c)", "relative_intensity": 81, "raman_active": false, "kinetic_energy": "O 86%"}, {"frequency_cm-1": 372, "symmetry": "Eu (⊥ c)", "relative_intensity": 62, "raman_active": false, "kinetic_energy": "O 80%"}, {"frequency_cm-1": 422, "symmetry": "Eu (⊥ c)", "relative_intensity": 100, "raman_active": false, "kinetic_energy": "O 88%"}, {"frequency_cm-1": 542, "symmetry": "Eu (⊥ c)", "relative_intensity": 27, "raman_active": false, "kinetic_energy": "O 95%", "motion": "stretches Ir–O"}, {"frequency_cm-1": 576, "symmetry": "Eu (⊥ c)", "relative_intensity": 43, "raman_active": false, "kinetic_energy": "O 96%"}, {"frequency_cm-1": 695, "symmetry": "Ag", "relative_intensity": null, "raman_active": true, "kinetic_energy": "O 100%", "motion": "stretches Ir–O"}], "all_absorbing_lines_cm-1": [125, 132, 161, 165, 222, 245, 273, 287, 344, 346, 372, 377, 409, 422, 495, 542, 574, 576], "their_relative_intensities": [1, 12, 4, 26, 19, 1, 3, 40, 96, 81, 62, 10, 7, 100, 13, 27, 17, 43]}, "structure": {"cell": {"a": 9.756, "c": 9.324}, "sites": [["Y", "18f", 0.0427, 0.2547, 0.6443], ["Ir", "3a", 0, 0, 0], ["O", "18f", 0.0325, 0.2241, 0.401], ["O", "18f", 0.0413, 0.1859, 0.8892]], "relaxed_in": "r²SCAN", "starting_structure": "a calculated one from the Alexandria database"}, "ground_state": {"method": "r²SCAN", "program": "dft", "energy_above_hull_meV_per_atom": 0, "magnetic_order": "antiferromagnetic"}, "notes_on_the_results": {"notes": ["Perturbation theory here doesn't take r²SCAN with spin, so the crystal was relaxed again in PBEsol+U, with a U of 2.5 eV on Ir. These results are for that crystal, and the structure that is given is the one from which it began. The new cell is 1.8% smaller, and its gap on the k-mesh is 0.90 eV.", "The second strongest line, at 344 cm⁻¹, is 96% as strong as the strongest, so a small error could make them change places.", "The Born charges, as means over directions and each element's atoms, are 4.02 for Y, 6.80 for Ir and −2.58 for O.", "The remaining notes are on the crystal's structure and ground state.", "The ground state's band edges weren't searched for again with spin–orbit coupling, so its gap with that may be too wide.", "Without a U, the gap in r²SCAN of a compound with moments on an open d shell can be several times too narrow."]}, "run_times": {"this_property": ["PBEsol+U single point, 3 runs (38 atoms, spin-polarised): from 22 s (24 k-points) to 52 s (100 k-points) on 16 vCPUs (AMD EPYC), summing to 1.8 min.", "PBEsol+U relaxation (38 atoms, 40 k-points, spin-polarised, 6 steps): 92 s on 16 vCPUs (AMD EPYC).", "PBEsol+U single point with band energies, 3 runs (38 atoms, 100 k-points, spin-polarised): from 64 s (bands at 30 k-points) to 84 s (bands at 68 k-points) on 16 vCPUs (AMD EPYC), summing to 3.8 min.", "PBEsol+U DFPT Γ-point phonons, permittivity and Born charges with their ground state (38 atoms, 60 k-points, 144-point k-mesh for the field's response in a reduced basis, spin-polarised): 1.8 h on 32 vCPUs (AMD EPYC).", "Together these used 61 vCPU-hours."]}}